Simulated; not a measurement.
{"formula": "Na2USnS4", "space_group": "P2/m", "property": "magnetic ground state among collinear orders", "method": {"name": "r²SCAN", "program": "dft", "known_error": "On compounds of Ce, Yb and the actinides in our tests, it told rightly whether a magnet has a net moment or is an antiferromagnet in 29 of 41, and gave moments to 30 of 43 that have no magnetic order. Its competing phases and elements may have used any of our builds. Put on one zero, their energies agreed within 0.13 meV per atom in nine of ten, but about one magnetic run in fifty ended in another state."}, "notes": ["The moments are spins alone, and a site's is that within a sphere whose radius is about 0.4 of its atom's shortest bond.", "A label such as S1 counts that element's sites, in the structure's order.", "The values with spin–orbit coupling rest on a further run, with no atom moved and the spins started along c. All the others leave it out. A small change in an actinide's spin doesn't show that the coupling matters little.", "A partly filled 5f shell has several states in r²SCAN, and a calculation can end in one that is up to 0.1 eV per atom above the lowest, with another gap and another ranking of the magnetic orders.", "The moments on uranium are the spins alone, without the orbital moment, which opposes the spin and is usually as large or larger. The real moments on uranium, and their order, may be quite different, or they may vanish.", "r²SCAN puts the filled 5f levels of uranium too high and the empty ones too low, so the real gap may be much wider than r²SCAN's.", "With spin–orbit coupling a gap in r²SCAN is usually too narrow, so it needn't be nearer the real one than the gap without."], "caution": "Some of these results are doubtful; see the notes after them.", "structure": {"cell": {"a": 6.906, "b": 4.081, "c": 7.178, "beta": 109.49}, "sites": [["Na", "1a", 0, 0, 0], ["Na", "1f", 0, 0.5, 0.5], ["U", "1e", 0.5, 0.5, 0], ["Sn", "1g", 0.5, 0, 0.5], ["S", "2m", 0.271, 0, 0.7679], ["S", "2n", 0.2708, 0.5, 0.2343]], "relaxed_in": "r²SCAN", "starting_structure": "a calculated one from the Alexandria database"}, "values": {"magnetic_order": "antiferromagnetic", "kind_of_order_is_decided_in_this_method": true, "net_moment_μB_per_formula_unit": 0.0, "site_moments_μB": {"U": [1.93, -1.93], "S1": [0.04, -0.04], "S2": [0.05, -0.05]}, "with_spin_orbit": {"sizes_of_spin_moments_μB": {"U": 1.81}}, "without_it_on_the_same_k_points": {"sizes_of_spin_moments_μB": {"U": 1.93}}, "list_of_orders": [{"order": "the ground state's order (spins opposed in none of the U–U pairs at 4.08 Å, none at 6.91 Å and all at 7.18 Å)", "energy_meV_per_magnetic_atom": -1.3}, {"order": "spins opposed in none of the U–U pairs at 4.08 Å, all at 6.91 Å and all at 7.18 Å", "energy_meV_per_magnetic_atom": -1.1}, {"order": "parallel spins", "energy_meV_per_magnetic_atom": 0}, {"order": "spins opposed in none of the U–U pairs at 4.08 Å, all at 6.91 Å and none at 7.18 Å", "energy_meV_per_magnetic_atom": 0.3}, {"order": "spins opposed in all of the U–U pairs at 4.08 Å, all at 6.91 Å and all at 7.18 Å", "energy_meV_per_magnetic_atom": 11.7}]}, "ground_state": {"method": "r²SCAN", "program": "dft", "energy_above_hull_meV_per_atom": 40}, "notes_on_the_results": {"notes": ["By their coarse meshes of k-points, the list's energies can be several meV off.", "Spins are parallel out to 6.91 Å, and opposed in all of the U–U pairs at 7.18 Å and in none at 8.02 Å. The spins form alternating (001) layers, 6.8 Å apart.", "This is the lowest state found from ten collinear starts. The list's distances and energies, per U, are from rougher runs with fewer k-points, on the structure relaxed from parallel spins. With the full k-points, and relaxed only where that promised a gain, this state lies 1.3 meV per U below parallel spins. Relaxing this order promised next to no gain, so its structure is the one to which the parallel start relaxed. The list leaves out further states, from +5.4 up."]}}